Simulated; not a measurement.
{"formula": "CaAu2S2", "space_group": "I4_1/amd", "property": "spin–orbit splittings at the band edges", "method": {"name": "r²SCAN with spin–orbit coupling", "program": "dft", "known_error": "In our tests on 11 semiconductors with no atom heavier than tellurium, r²SCAN's split-off energies were typically 5% under the measured ones (in Carrier and Wei, arXiv:cond-mat/0403409), while its gaps are usually too narrow, and its spin splittings have had only one test against measurement (Sakano et al., arXiv:1205.3005)."}, "notes": ["The bands, and so the gap, were made self-consistent with spin–orbit coupling, with no atom moved.", "The crystal has an inversion, which with time reversal keeps every level twofold, so no band's spins are split.", "The remaining notes are on the crystal's structure and ground state.", "The gap in r²SCAN is typically 20 to 30% too narrow, by our tests.", "With spin–orbit coupling a gap in r²SCAN is usually too narrow, so it needn't be nearer the real one than the gap without."], "values": {"r²SCAN_gap_without_the_coupling_eV": 1.72, "r²SCAN_gap_with_the_coupling_eV": 1.42, "valence_top_at": "Γ", "conduction_bottom_at": "Γ", "valence_spin_splitting_meV": 0, "valence_spin_splitting_coefficient_α_eV_Å": 0, "conduction_spin_splitting_meV": 0, "conduction_spin_splitting_coefficient_α_eV_Å": 0}, "structure": {"origin_choice": 2, "cell": {"a": 6.012, "c": 12.358}, "sites": [["Ca", "4a", 0, 0.75, 0.125], ["Au", "8d", 0, 0, 0.5], ["S", "8e", 0, 0.25, 0.1069]], "relaxed_in": "r²SCAN", "starting_structure": "a guess, made by putting other elements into another crystal's structure, and relaxing or resizing it with learned potentials"}, "ground_state": {"method": "r²SCAN", "program": "dft", "energy_above_hull_meV_per_atom": 82, "magnetic_order": "none"}, "notes_on_the_results": {"notes": ["Without the coupling, neither edge is a threefold level that lies clear of the other bands, so no split-off energy is given."]}, "run_times": {"this_property": ["r²SCAN+SOC single point with band energies (10 atoms, 75 k-points, with a search for the band edges over many further k-points): 12 s on 16 vCPUs (Intel Xeon)."]}}